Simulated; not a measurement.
{"formula": "Na6OsO6", "space_group": "R-3", "property": "electric field gradients and quadrupole couplings", "method": {"name": "r²SCAN", "program": "dft", "known_error": "These runs use the DFT code's usual PAW data, as the ground state did."}, "notes": ["The gradients are for atoms at rest. Vzz is the tensor's principal value of largest size. A coupling is the size of eQVzz/h, for the isotope's tabulated quadrupole moment Q (Stone, IAEA, INDC(NDS)-0833, 2021).", "Spin–orbit coupling is left out, which can move the gradients at and beside Os. In our tests it moved some heavy elements' by next to nothing, and Bi's in Bi₂Se₃ by over half.", "We haven't compared a gradient at Os with measurement, so the known error doesn't cover it.", "The gradient at Os depends on how its open d shell is filled, which spin–orbit coupling, left out here, can change. In our tests on four salts of Fe with nearly degenerate d orbitals, the splittings were mostly 1.6 to 3 times too large.", "The remaining notes are on the crystal's structure and ground state.", "The magnetic orders were compared without spin–orbit coupling, which is strong on Os, and can change which is lowest.", "r²SCAN can choose the wrong magnetic order, or give one to a crystal that really has none."], "caution": "The crystal's structure or ground state is in some doubt; see the notes after the results.", "structure": {"cell": {"a": 8.82, "c": 7.362}, "sites": [["Na", "18f", 0.0471, 0.2609, 0.6695], ["Os", "3a", 0, 0, 0], ["O", "18f", 0.0447, 0.1978, 0.1549]], "relaxed_in": "r²SCAN", "starting_structure": "a calculated one, made by putting other elements into a structure from the Materials Project or the Crystallography Open Database and relaxing it with the learned potential PET-OMat"}, "values": {"sites": {"Na": {"Vzz_1e21_V_per_m2": -2.02, "asymmetry": 0.53, "isotope": "23Na", "quadrupole_coupling_size_MHz": 5.09, "highest_NQR_line_MHz": 2.66}, "Os": {"Vzz_1e21_V_per_m2": -21.1, "asymmetry": 0.06, "Vzz_axis": "towards a neighbouring O", "isotope": "189Os", "quadrupole_coupling_size_MHz": 439, "highest_NQR_line_MHz": 220}, "O": {"Vzz_1e21_V_per_m2": 7.65, "asymmetry": 0.22, "isotope": "17O", "quadrupole_coupling_size_MHz": 4.73, "highest_NQR_line_MHz": 1.41}}}, "ground_state": {"method": "r²SCAN", "program": "dft", "energy_above_hull_meV_per_atom": 0, "magnetic_order": "antiferromagnetic"}, "notes_on_the_results": {"notes": ["By Löwdin's projections in the DFT code, Os's d orbitals hold 5.60 electrons, and dxy + dx²−y² − (dxz + dyz)/2 − dz² is −0.36, with z along the axis of Vzz. These counts move charge from anions to cations, so they compare only between sites with like neighbours, and to about 0.03 electron. A positive imbalance makes Vzz more positive, but uneven p orbitals, which aren't counted, often outweigh it.", "The gradients are those of the magnetic state, whose order, uneven filling of the orbitals or slight distortion can give a site a gradient or an asymmetry that the structure's symmetry forbids. Where it makes a site's atoms differ, the largest is given. Vzz runs from −2.02 to −1.76 at Na and from −5.53 to +7.65 at O. An NQR line leaves out the hyperfine field of that order, which would split it.", "The remaining notes are on the crystal's structure and ground state.", "In its magnetic order, a distortion strains the crystal by up to 0.4% and shifts atoms by up to 0.03 Å, which is averaged out in the structure that is given.", "Without a U, the gap in r²SCAN of a compound with moments on an open d shell can be several times too narrow."]}, "run_times": {"this_property": ["r²SCAN single point with electric field gradients (26 atoms, 140 k-points, spin-polarised): 37 s on 16 vCPUs (Intel Xeon).", "r²SCAN single point (26 atoms, 140 k-points, spin-polarised): 2.2 min on 16 vCPUs (AMD EPYC).", "Together these used 46 vCPU-minutes."]}}